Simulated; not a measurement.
{"formula": "CrFeAl4", "space_group": "P4/mmm", "property": "altermagnetism and spin splitting", "method": {"name": "r²SCAN", "program": "dft", "known_error": "Its classing of a given order agreed with a second analysis for all 137 antiferromagnets in our tests, so it is as sure as the calculated order and structure."}, "notes": ["In the calculated order, spins are opposed in all of the Fe–Fe pairs at 3.02 Å and in none of the Cr–Cr pairs at 4.27 Å. The real crystal's pattern can be another.", "The remaining notes are on the crystal's structure and ground state.", "r²SCAN puts the magnetic metals Cr, Fe and Co too low in energy beside many of their compounds, so one that has been made can seem unstable, most of all where that element is among its competing phases.", "r²SCAN can give a metal moments that are too large, or that the real one lacks, and can choose the wrong order."], "structure": {"cell": {"a": 3.021, "c": 8.771}, "sites": [["Cr", "1a", 0, 0, 0], ["Fe", "1d", 0.5, 0.5, 0.5], ["Al", "2g", 0, 0, 0.3523], ["Al", "2h", 0.5, 0.5, 0.165]], "relaxed_in": "r²SCAN", "starting_structure": "a calculated one from the Open Quantum Materials Database"}, "values": {"is_altermagnet": false, "largest_spin_moment_within_a_sphere_μB": 2.07}, "ground_state": {"method": "r²SCAN", "program": "dft", "energy_above_hull_meV_per_atom": 45, "magnetic_order": "antiferromagnetic"}, "notes_on_the_results": {"notes": ["It isn't an altermagnet, since a translation takes one spin's atoms to the other's, which makes the two spins' bands the same at every k-point. None of the orders that were searched is one."]}}